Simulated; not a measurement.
{"series": "The I2 stacking fault on (0 0 0 1) in hcp Co, by biaxial strain", "what_changes": "the biaxial strain", "about": "These values are gathered from the members' own records, and the series may have further members that aren't given here. A pair of members is compared in the methods that have both. The methods disagree on it if two put it in opposite orders, each by more than any stated margin, and it's otherwise too close to tell if one is within that margin. Signs are counted likewise. A percentage is null where the mean size is within the margin. Agreement between methods doesn't show that they're right.", "quantities": [{"quantity": "the fault's energy, in mJ/m²", "methods_and_checks": [{"for": ["−2% of biaxial strain", "+2% of biaxial strain"], "about": "The strain lies in the fault's plane, and the crystal is free along the normal. Against measured intrinsic faults in eight fcc metals, three of them from compilations, the median error was 7% (11 mJ/m²) in r²SCAN, 9% in PBEsol and 21% in RPBE. Other stackings weren't checked, nor any hcp metal but Co. The effect of strain or of carriers hasn't been checked against measurements."}, {"for": ["none"], "about": "Against measured intrinsic faults in eight fcc metals, three of them from compilations, the median error was 7% (11 mJ/m²) in r²SCAN, 9% in PBEsol and 21% in RPBE. Other stackings weren't checked, nor any hcp metal but Co."}], "members": [{"member": "−2% of biaxial strain"}, {"member": "none"}, {"member": "+2% of biaxial strain"}]}]}